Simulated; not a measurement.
{"formula": "La2YScO", "space_group": "P4/mmm", "property": "plasma frequency and Fermi velocity", "method": {"name": "r²SCAN+rVV10", "program": "The DFT code and BoltzTraP2 26.3.1", "known_error": "In our tests on 28 metals, its plasma frequencies missed the measured ones by 13% in the median and were mostly too high, most of all in the magnets Fe and FeSn, at 1.7 and 2.6 times the measured."}, "notes": ["BoltzTraP2 interpolated the bands from 165 irreducible k-points. The sums over the Fermi surface are at 300 K, without spin–orbit coupling. The plasma frequency is Drude's, unscreened. All electrons are taken to have one mean free path λ, which isn't calculated. Correlations that make electrons heavier are left out."], "structure": {"cell": {"a": 5.27, "c": 4.575}, "sites": [["La", "2e", 0, 0.5, 0.5], ["Y", "1a", 0, 0, 0], ["Sc", "1c", 0.5, 0.5, 0], ["O", "1b", 0, 0, 0.5]], "relaxed_in": "r²SCAN+rVV10", "starting_structure": "a calculated one from the Alexandria database"}, "values": {"plasma_frequency_eV": 3.69, "rms_fermi_velocity_1e5_m_per_s": 4.09, "resistivity_times_mean_free_path_1e-16_ohm_m2": 15.6, "lowest_plasma_frequency_eV": 3.67, "highest_plasma_frequency_eV": 3.7, "resistivity_times_mean_free_path_along_best_axis_1e-16_ohm_m2": 15.0, "resistivity_times_mean_free_path_along_worst_axis_1e-16_ohm_m2": 16.9}, "ground_state": {"method": "r²SCAN+rVV10", "program": "dft", "energy_above_hull_meV_per_atom": 41, "magnetic_order": "none"}, "notes_on_the_results": {"notes": ["The plasma frequency is 3.70 eV in the ab plane and 3.67 along c, with a root mean square of 3.69. On their own k-mesh, these sums have 0.79 states per eV and atom at the Fermi level.", "The resistivity times λ is 15.0 × 10⁻¹⁶ Ω m² in the ab plane and 16.9 along c, with a harmonic mean of 15.6."]}, "run_times": {"this_property": ["r²SCAN+rVV10 single point with band energies, 2 runs (5 atoms, 360 k-points): 12 s (bands at 70 k-points) and 15 s (bands at 165 k-points) on 4 vCPUs (Intel Xeon).", "r²SCAN+rVV10 single point with band energies (5 atoms, 360 k-points, bands at 320 k-points): 6 s on 16 vCPUs (AMD EPYC).", "BoltzTraP2, band interpolation and Boltzmann transport, 2 runs (5 atoms): 6 s (5 bands, 70 irreducible k-points) and 6 s (6 bands, 165 irreducible k-points) on 4 vCPUs (AMD EPYC).", "Together these used 4.2 vCPU-minutes."]}}